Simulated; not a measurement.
{"formula": "LiSn2SbTe4", "space_group": "P2/m", "property": "electric field gradients and quadrupole couplings", "method": {"name": "r²SCAN+rVV10", "program": "dft", "known_error": "In our tests on 74 crystals, 83 quadrupole couplings of various elements lay typically 10% from the measured ones, and within 25% four times in five, though small ones can be far off."}, "notes": ["The gradients are for atoms at rest. Vzz is the tensor's principal value of largest size. A coupling is the size of eQVzz/h, for the isotope's tabulated quadrupole moment Q (Stone, IAEA, INDC(NDS)-0833, 2021). A site's number counts its element's sites in the structure's order.", "Spin–orbit coupling is left out, which can move the gradients at and beside Sn, Sb and Te. In our tests it moved some heavy elements' by next to nothing, and Bi's in Bi₂Se₃ by over half."], "caution": "Some of these results are doubtful; see the notes after them.", "structure": {"cell": {"a": 7.556, "b": 4.393, "c": 7.56, "beta": 109.08}, "sites": [["Li", "1a", 0, 0, 0], ["Sn", "1f", 0, 0.5, 0.5], ["Sn", "1g", 0.5, 0, 0.5], ["Sb", "1e", 0.5, 0.5, 0], ["Te", "2m", 0.2451, 0, 0.7595], ["Te", "2n", 0.2424, 0.5, 0.2392]], "relaxed_in": "r²SCAN+rVV10", "starting_structure": "a calculated one from the Alexandria database"}, "values": {"sites": {"Li": {"Vzz_1e21_V_per_m2": 0.01}, "Sn1": {"Vzz_1e21_V_per_m2": -1.33, "asymmetry": 0.2}, "Sn2": {"Vzz_1e21_V_per_m2": 2.44, "asymmetry": 0.48}, "Sb": {"Vzz_1e21_V_per_m2": -2.4, "asymmetry": 0.4, "Vzz_axis": "along c", "isotope": "121Sb", "quadrupole_coupling_size_MHz": 31.5, "highest_NQR_line_MHz": 9.19}, "Te1": {"Vzz_1e21_V_per_m2": -25.9, "asymmetry": 0.0}, "Te2": {"Vzz_1e21_V_per_m2": 26.0, "asymmetry": 0.23}}}, "ground_state": {"method": "r²SCAN+rVV10", "program": "dft", "energy_above_hull_meV_per_atom": 23, "magnetic_order": "none"}, "notes_on_the_results": {"notes": ["By Löwdin's projections, Sb's p orbital along the axis of Vzz holds 0.94 electrons, and the two across it 0.92 each on average. These counts move charge from anions to cations, so they compare only between sites with like neighbours, and to about 0.03 electron. In our tests an imbalance of under 0.2 electron followed the gradient poorly.", "At Li, Sn1, Sn2, Te1 and Te2, a coarser mesh of k-points may change the gradient by up to a quarter, or by 0.04 × 10²¹ V/m² where it is small.", "At Li the asymmetry comes out as 0.17, and 7Li's coupling and highest NQR line as 0.0061 and 0.003 MHz. Only Vzz is given as a value, and it shows only that the gradient is near zero, since in a metal so small a one may be mostly the k-mesh's noise."]}, "run_times": {"this_property": ["r²SCAN+rVV10 single point with electric field gradients, 2 runs (8 atoms): 15 s (864 k-points) and 33 s (1,760 k-points) on 16 vCPUs (Intel Xeon).", "r²SCAN+rVV10 single point (8 atoms, 384 k-points): 22 s on 16 vCPUs (Intel Xeon).", "Together these used 19 vCPU-minutes."]}}